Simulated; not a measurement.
{"formula": "MnO", "space_group": "Fm-3m", "property": "relaxed structure and ground state", "method": {"name": "revPBE", "program": "dft", "in_general": "The crystal is relaxed with density functional theory in a plane-wave PAW code, using revPBE, a GGA functional, with spin. DFT starts from a learned potential's guess (PET-MAD or PET-OMat) where that lies near the starting structure, and from the starting structure too where the guess goes far. A few collinear magnetic orders are tried wherever a moment survives, and the relaxation keeps the starting symmetry unless such an order lowers it. All this is at 0 K, for perfectly ordered crystals, without zero-point energy, spin–orbit coupling, a Hubbard U or long-range dispersion forces."}, "values": {"volume_Å3_per_atom": 11.2, "density_g_per_cm3": 5.26, "formation_energy_eV_per_atom": -1.224, "band_gap_eV": 0.86, "least_direct_gap_eV": 1.51, "magnetic_order": "antiferromagnetic", "net_spin_moment_μB_per_formula_unit": 0.0, "largest_atomic_spin_moment_μB": 4.1}, "structure": {"cell": {"a": 4.475}, "sites": [["Mn", "4a", 0, 0, 0], ["O", "4b", 0.5, 0.5, 0.5]], "relaxed_in": "revPBE", "starting_structure": "a measured one from the Crystallography Open Database", "before_relaxation": {"space_group": "Fm-3m", "cell": {"a": 4.446}, "sites": [["Mn", "4a", 0, 0, 0], ["O", "4b", 0.5, 0.5, 0.5]]}}, "measured": ["Measured at an unlisted temperature: a = 4.446 Å (Zhang, Physics and Chemistry of Minerals, 1999; COD 9006658). The relaxed volume is 2.0% larger."], "notes_on_the_results": {"notes": ["Relaxed MnO: space group Fm-3m, 2 atoms in the primitive cell, 11.20 Å³ per atom, 5.26 g/cm³", "Neighbours: Mn has 6 O at 2.24 Å [MnO₆ octahedron]. O has 6 Mn at 2.24 Å. The shortest Mn–Mn distance is 3.16 Å.", "Formation energy: −1.224 eV per atom, from α-Mn (space group I-43m, taken as ferrimagnetic, unlike the real metal) and O₂ molecules.", "Magnetism: antiferromagnetic, with no net moment. Spins are opposed in half of the Mn–Mn pairs at 3.16 Å and in all at 4.48 Å. The spins form alternating (111) layers, 2.6 Å apart. The pairs that O bridges at over 140° are Mn–O–Mn at 4.48 Å (180°), all opposed. The moments within atomic spheres, whose radii are about 0.4 of each atom's shortest bond and so grow with it, are Mn ±4.10 μB.", "This is the lowest state found from six collinear starts. On the structure relaxed from parallel spins, rougher runs with fewer k-points give the states these energies in meV per Mn, by the share of Mn–Mn pairs that are opposed: this order (half at 3.19 Å and all at 4.51 Å), −144; 2/3 at 3.19 Å and 1/3 at 4.51 Å, −118; 2/3 at 3.19 Å and none at 4.51 Å, −84; 1/4 at 3.19 Å and half at 4.51 Å, −77; parallel, 0. With each relaxed and with the full k-points, this state lies 156 meV per Mn below parallel spins. The list leaves out further states, from −72 up. In the list, the states at −118, −84 and 0 are metals.", "This order strains the crystal by up to 2.7%, which is averaged out in the structure above.", "Band gap (revPBE): 0.86 eV, indirect. The least direct gap is 1.51 eV. That is in the zone of the magnetic cell, which is twice as large as the crystal's primitive cell and folds its bands."]}, "run_times": {"this_calculation": ["revPBE single point, 10 runs (spin-polarised): from 1 s (2 atoms, 7×7×7 k-mesh) to 6 s (4 atoms, 512 k-points, light settings) on 4 vCPUs (Intel Xeon), summing to 27 s.", "revPBE relaxation, 3 runs (spin-polarised): from 9 s (2 atoms, 16×16×16 k-mesh, 5 steps) to 11 s (4 atoms, 500 k-points, 5 steps) on 4 vCPUs (Intel Xeon), summing to 30 s.", "revPBE single point with band energies, 2 runs (4 atoms, 864 k-points, spin-polarised): 2 s (bands at 13 k-points) and 6 s (bands at 300 k-points) on 4 vCPUs (Intel Xeon).", "Together these used 4.3 vCPU-minutes."]}}